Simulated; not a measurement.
{"formula": "ZrPd2Au6", "space_group": "C2/m", "property": "relaxed structure and formation energy", "method": {"name": "r²SCAN", "program": "dft", "known_error": "On alloys and other crystals with few anions or none in our tests, it missed measured formation enthalpies by 0.05 eV per atom and volumes by 1.5% on average. Its competing phases and elements may have used any of our builds. Put on one zero, their energies agreed within 0.13 meV per atom in nine of ten, but about one magnetic run in fifty ended in another state."}, "notes": ["A learned potential took the relaxation's first steps, and DFT finished it. No distortion of lower symmetry was looked for, except any that an order of spins or orbitals brings, so the crystal may be unstable against one.", "The values with spin–orbit coupling rest on a further run, with no atom moved. All the others leave it out.", "The hull is built from a list of measured and predicted phases of these elements, in the same method. Most of those were relaxed by a learned potential and then loosely by DFT, which in a few left the potential's cell as it was.", "In our tests the cohesive energies of 22 transition metals missed by 0.4 eV per atom on average, and a compound carries its elements' errors in proportion.", "The states at the Fermi level are averaged over about 0.1 eV.", "A label such as Au1 counts that element's sites, in the structure's order.", "The formation energy is relative to ω-Zr (lower in r²SCAN than its usual form), fcc Pd (ferromagnetic in r²SCAN, unlike the real metal; the moments lower that metal by about 10 meV per Pd atom) and fcc Au.", "Our list of phases has no other structure of this formula, so none was compared."], "values": {"formation_energy_eV_per_atom": -0.34, "energy_above_hull_meV_per_atom": 12, "cohesive_energy_eV_per_atom": 4.17, "band_gap_eV": 0.0, "states_at_fermi_level_per_eV_per_atom": 0.33, "unenhanced_sommerfeld_coefficient_mJ_per_K2_per_mol_of_atoms": 0.79, "density_g_per_cm3": 15.9, "volume_Å3_per_atom": 17.24, "magnetic_order": "none", "formation_energy_with_spin_orbit_eV_per_atom": -0.349, "band_gap_with_spin_orbit_eV": 0.0, "states_at_fermi_level_with_spin_orbit_per_eV_per_atom": 0.34, "dimensions_of_bonding": 3, "is_polar": false, "nearest_neighbours_Å": {"Zr–Pd": 2.83, "Pd–Au": 2.84, "Au–Au": 2.85}, "neighbours": {"Zr": "4 Pd at 2.83 Å and 8 Au (4 at 2.87, 2 at 2.91 and 2 at 2.93 Å) [cuboctahedron]", "Pd": "2 Zr at 2.83 Å, 9 Au at 2.84 to 3.00 Å and 1 Pd at 2.98 Å [cuboctahedron]", "Au1": "4 Pd (2 at 2.84 and 2 at 2.94 Å), 7 Au at 2.90 to 2.94 Å and 1 Zr at 2.91 Å [cuboctahedron]", "Au2": "8 Au at 2.85 to 3.03 Å, 3 Pd (2 at 2.90 and 1 at 3.00 Å) and 1 Zr at 2.93 Å [cuboctahedron]", "Au3": "8 Au at 2.86 to 3.03 Å, 2 Pd at 2.86 Å and 2 Zr at 2.87 Å [cuboctahedron]"}, "lowest_mixture_of_other_formulas": [{"formula": "ZrPd3Au4", "space_group": "Immm", "share_of_atoms": 0.593, "formation_energy_eV_per_atom": -0.449, "structure_is_from": "OQMD"}, {"formula": "Au", "share_of_atoms": 0.222}, {"formula": "ZrAu4", "space_group": "Pnma", "share_of_atoms": 0.185, "formation_energy_eV_per_atom": -0.464, "structure_is_from": "the Materials Project"}], "energy_above_that_mixture_meV_per_atom": 12}, "structure": {"cell": {"a": 12.476, "b": 4.008, "c": 6.553, "beta": 108.71}, "sites": [["Zr", "2a", 0, 0, 0], ["Pd", "4i", 0.4496, 0, 0.6774], ["Au", "4i", 0.109, 0, 0.6682], ["Au", "4i", 0.2212, 0, 0.3369], ["Au", "4i", 0.3345, 0, 0.992]], "relaxed_in": "r²SCAN", "before_relaxation": {"source": "a calculated one from the Alexandria database", "space_group": "C2/m", "cell": {"a": 12.631, "b": 4.017, "c": 6.628, "beta": 108.61}, "sites": [["Zr", "2a", 0, 0, 0], ["Pd", "4i", 0.4493, 0, 0.677], ["Au", "4i", 0.1091, 0, 0.6673], ["Au", "4i", 0.2209, 0, 0.3364], ["Au", "4i", 0.335, 0, 0.9936]]}}, "notes_on_the_results": {"notes": ["No lower state came from starting with parallel or opposed spins."]}, "run_times": {"relaxation_and_ground_state": ["The learned potential PET-MAD, first guess at the structure, which DFT may not use (9 atoms): 14 s on 4 vCPUs (AMD EPYC).", "r²SCAN single point, 5 runs (9 atoms): from 14 s (225 k-points, light settings) to 16 s (288 k-points, light settings) on 4 vCPUs (AMD EPYC), summing to 73 s.", "r²SCAN single point, 8 runs: from 7 s (9 atoms, 225 k-points, spin-polarised, light settings) to 33 s (18 atoms, 120 k-points, spin-polarised, light settings) on 16 vCPUs (AMD EPYC), summing to 2.4 min.", "r²SCAN relaxation (9 atoms, 243 k-points, 6 steps): 9 s on 16 vCPUs (AMD EPYC).", "r²SCAN single point with band energies (9 atoms, 288 k-points, bands at 424 k-points): 18 s on 16 vCPUs (AMD EPYC).", "r²SCAN single point with density of states (9 atoms, 135 k-points, 1,080-point k-mesh for the density of states): 12 s on 16 vCPUs (AMD EPYC).", "r²SCAN+SOC single point with density of states (9 atoms, 135 k-points, 1,080-point k-mesh for the density of states): 48 s on 16 vCPUs (AMD EPYC).", "Together these used 67 vCPU-minutes."]}}